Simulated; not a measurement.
{"title": "A matched pair for the selective deposition of Ru: Ru(EtCp)₂, with BuCCH as the inhibitor, on TiN(100) and on Si₃N₄", "precursor": "Ru(EtCp)₂ [bis(ethylcyclopentadienyl)ruthenium]", "inhibitor": "BuCCH [1-hexyne]", "co-reactant": "H₂ [hydrogen]", "series": ["Selective deposition: Ru(EtCp)₂ [bis(ethylcyclopentadienyl)ruthenium], after each inhibitor, on two surfaces. The first is bare TiN(100), and the second is amorphous Si₃N₄ with 4.3 NH₂ and 4.3 NH per nm²"], "method": "Plane-wave PAW DFT, on periodic slabs. Learned potentials quenched any glass and proposed the poses and paths, and r²SCAN+rVV10 refined the lowest, so it gives the structures, bond lengths and charges. The other functionals' energies are single points on those structures, with hybrids only where the slab has a gap. A lower pose or path may exist, and only a few sorts of first reaction were searched. On a layer those were up to three sorts at what is left of the surface, and one attack on the inhibitor.", "known_errors": "Such calculations failed our test of whether they predict a measured selectivity. A kinetic rule, which we fixed beforehand, turned their energies into a call of growth on one surface, on the other, or with no selectivity. It was right for 22 of 50 published cases (44%), where always saying “no selectivity” is right for 25. Of the 25 selective cases it got 6 and had 3 backwards, and it called 9 of the other 25 selective. Where all the functionals agreed it was right for 19 of 38. On 24 further cases it got 11, as does that same guess. This tests the slabs, the energies and that rule together, and says nothing of any one energy's accuracy. The simpler comparisons of rates that are given here weren't tested themselves, and neither they nor the methods' agreement should be read as a forecast of whether or where a film grows. Each surface is one small, ideal patch, which is taken to stay as it is. A rate is that of the most reactive site that was found, however scarce, so a face with few such sites can seem as reactive as one with many. Steps, grain boundaries, dirt, later reactions, the precursor's decomposition in the gas and the growth of nuclei are left out, so a ratio of first steps' rates isn't a film's selectivity. This method's transition states missed our check against measurements: r²SCAN+rVV10 put 18 of 19, mostly of small molecules on silicon and metals, lower against the gas than experiments do, and was off by 0.38 eV on average (76% of their mean size, or 3.7 decades in a rate at 250 °C), and rev-vdW-DF2 by 0.30 eV (59%). A second check judged r²SCAN+rVV10's mean errors by pass marks that we fixed beforehand. Its measurements are mostly of small molecules, and its desorptions mostly of weakly bound ones, near 200 K. The 55 free-energy barriers to desorption from metals were 22% off, mostly too high, which passes, but is no better than guessing one value for all (rev-vdW-DF2 was 30% off, mostly too low, and misses). Without Au and Ag r²SCAN+rVV10's error is 32%, which would miss. The 31 on bare oxides and graphite were 18% off, which passes (rev-vdW-DF2 was 29% off, and misses). The 20 prefactors of desorption were 1.5 decades off, mostly too high, which only just passes, but is no better than guessing one value for all. The 16 free-energy barriers to a first reaction on metals were 26% off, mostly too low, which misses (rev-vdW-DF2 was 26% off, mostly too low, and misses). The 14 free-energy barriers to a layer's decomposition on metals were 51% off, mostly too high, which misses, and is no better than guessing one value for all (rev-vdW-DF2 was 50% off, and misses). The worst was four times too high, in a perfect layer that left its fragments no free site, and 3 more layers gave no value. The 10 chances that a precursor reacts at a collision were 4.2 decades off, too high in 8, which misses, and is no better than guessing one value for all (rev-vdW-DF2 was 4.0 decades off, too high in 8, and misses). About half of those references are our estimates from the dose that saturates a face, whereas the calculation is for its best site. The 12 chances that H₂ or CH₄ reacts at a collision with a metal were 1.6 decades off, too high in 12, which passes (rev-vdW-DF2 was 1.0 decades off, too high in 10, and passes). The 43 full layers' densities were 27% off, which misses. On metals the outcome was right for 42 of 43 molecules that react on heating, and 18 of 27 that leave whole, which misses. Another 5 of its slowest cases hadn't ended. No rate was checked for a precursor of Mo, Ru or Hf, on a native oxide, or for any precursor on a layer. The Si₃N₄ slab isn't in its lowest form. The values here count from the slab as it was prepared, unless they say otherwise.", "definitions": "Energies are electronic ones, in eV, with no zero-point term. A binding energy, a top and a reaction energy count from the surface and the molecule apart, and are negative where they lie lower. A reaction's top is its highest saddle, or what stands in for one, and its products may lie higher still. Its barrier is that top above the whole molecule's bound state, as it's given. No barrier was searched between that state and the gas or a path's start, so the desorption barrier is taken as the binding's size. A reaction's values are those of the site where its path was followed, and its product may lie lower at another. A table of the fastest reaction's rates takes each method's own fastest at each temperature. But on a layer each reaction's way in from the gas was followed too, and gives the top where it's the harder step. A layer's loss counts from the intact layer, with any co-reactant apart. It's that of one of the better-held molecules, so a weaker one may go sooner, and the last ones later. A method that has no value for it is given r²SCAN+rVV10's in the fates. Those and the uptakes are a freshly dosed layer's, before any co-reactant. A star marks what is bound to the surface, and ·H a molecule or ligand that has taken up a hydrogen.", "rates": {"about": "Rates are by transition-state theory, from each named method's energies on r²SCAN+rVV10's structures, with a value for each temperature. The spread is the range of the methods' logarithms. rev-vdW-DF2 and optB88-vdW are close kin, so their agreement shows little. Gases are ideal, with their translation, rigid rotation, symmetry number and spin. Calculated vibrations are r²SCAN+rVV10's harmonic ones, of the whole molecule and of the surface's light atoms that it engages. A small imaginary one counts as real, and any under 50 cm⁻¹ is raised to that. Estimated vibrations come from a rule of ours, which turns a gas's rigid motions into soft vibrations and is fitted to calculated ones, so their prefactors are only typical ones. On 919 calculated states, most of them outside that fit, it misses the free energy's thermal part by 12% on average (about 13-fold in a rate at 280 °C), and by far more with bulky ligands, so it's shifted to match a like calculated state where there is one. Every site is taken to cover 0.2 nm², to match the calculated one, to ignore its neighbours and to trap each molecule that strikes it while it's empty. Desorption follows from that by detailed balance. “At once” marks a constant over kT/h, about 10¹³ s⁻¹, where this theory fails and no spread is given. A reaction's rate is how fast an unreacted site is converted for good, if that were its only reaction. A product can fall back until its by-product leaves, or until a further step uses it up, which is assumed to take a second. Only the time that a site spends unreacted is counted, so a rate can exceed that step's. A layer's group that leaves as a molecule counts as lost only once it's in the gas. An H atom that splits off an arriving molecule on a metal is assumed not to return. The rate includes the wait for a molecule, so it can't exceed the collisions, and methods that all reach that limit may still differ on the barrier. Tunnelling, other conformers and a weakly bound molecule's free gliding are left out, so the spread isn't the whole error. These are single steps on an ideal face, and not rates of growth.", "celsius": [150, 250, 350], "pressures_Pa": {"precursor": 10, "inhibitor": 100, "co-reactant": 100}}, "surfaces": {"TiN(100)": {"is": "bare TiN(100)", "work_function_eV": {"r²SCAN+rVV10": 2.79}}, "Si₃N₄": {"is": "amorphous Si₃N₄ with 4.3 NH₂ and 4.3 NH per nm²", "note": "This is one patch of 1.2 nm² of one glass, whose sites differ from each other and from other patches'. Its top has tetrahedra that share an edge, which may be unusually reactive.", "slab's_band_edges_from_the_vacuum_eV": {"r²SCAN+rVV10": {"highest_filled": -4.53, "lowest_empty": -0.76}, "HSE06-D3(BJ)": {"highest_filled": -5.15, "lowest_empty": -0.75}}}}, "precursor_on_the_clean_surfaces": {"TiN(100)": {"cell": "1.16 nm², 104 atoms before the gas, 3×3 k-points and 510 eV", "doubts": ["Some of these results are doubtful; see the notes after them."], "whole_molecule": {"held_by": "no bond or hydrogen bond, going by distances", "shortest_distances_Å": {"its C to the face's Ti": 2.78}, "bader_charge_of_the_bound_molecule_e": -0.08, "binding_energy_eV": {"r²SCAN+rVV10": -1.09, "rev-vdW-DF2": -0.86, "optB88-vdW": -1.1, "spread": "0.24 eV (22%)"}, "vibrations": "calculated", "desorption": {"log10_prefactor_per_second_at_250_C": 17.9, "log10_rate_constant_per_second": {"r²SCAN+rVV10": [5.9, 8.2, 9.8], "rev-vdW-DF2": [8.6, 10.4, 11.6], "optB88-vdW": [5.8, 8.2, 9.7], "spread": [2.8, 2.2, 1.9]}}}, "fastest_reaction_by_r²SCAN+rVV10_at_250_C": {"equation": "Ru(EtCp)₂ → C₁₄H₁₇Ru* + H*, by C–H scission, on the face's metal atoms", "doubts": ["Some of these results are doubtful; see the notes after them."], "sort": "scission of one of its C–H bonds on the face's metal atoms", "lengths_at_its_top_Å": {"C–H, parting": 2.07}, "bader_charge_of_the_gas's_atoms_at_its_end_e": -1.14, "barrier_eV": {"r²SCAN+rVV10": 1.41, "rev-vdW-DF2": 1.35, "optB88-vdW": 1.31, "spread": "0.10 eV (7%)"}, "top_eV": {"r²SCAN+rVV10": 0.33, "rev-vdW-DF2": 0.49, "optB88-vdW": 0.21, "spread": "0.28 eV (85%)"}, "reaction_energy_eV": {"r²SCAN+rVV10": -0.68, "rev-vdW-DF2": -0.2, "optB88-vdW": -0.58, "spread": "0.48 eV (71%)"}, "vibrations": "calculated", "log10_prefactor_per_second_at_250_C": 13.2, "notes_on_the_results": {"doubts": ["By r²SCAN+rVV10 at 250 °C its H could return within a second, so its rate holds only if that H is carried off.", "On its path the molecule comes near its periodic image, so the values include that contact.", "Its reaction energy is that of a lower form of the product, to which no way was calculated."]}}, "log10_rate_of_the_fastest_reaction_per_site_per_second": {"r²SCAN+rVV10": [-3.4, -2.9, -2.6], "rev-vdW-DF2": [-5.3, -4.5, -3.9], "optB88-vdW": [-2.0, -1.8, -1.6], "spread": [3.3, 2.7, 2.3]}, "other_reactions": [{"equation": "Ru(EtCp)₂ → C₁₄H₁₇Ru* + H*, by C–H scission, with the H going to the face's N", "doubts": ["Some of these results are doubtful; see the notes after them."], "r²SCAN+rVV10": {"top_eV": -0.11, "reaction_energy_eV": -0.38}, "notes_on_the_results": {"doubts": ["At 250 °C its product mostly falls back.", "On its path the molecule comes near its periodic image, so the values include that contact."]}}, {"equation": "Ru(EtCp)₂ → Ru(EtCp)* + EtCp*", "r²SCAN+rVV10": {"top_eV": 1.11, "reaction_energy_eV": -1.98}}], "notes_on_the_results": {"doubts": ["The program warned of the electronic state or energy of the bound molecule (density in vacuum)."]}}, "Si₃N₄": {"cell": "1.16 nm², 105 atoms before the gas, 1×1 k-points and 510 eV", "doubts": ["Some of these results are doubtful; see the notes after them."], "whole_molecule": {"held_by": "no bond or hydrogen bond, going by distances", "shortest_distances_Å": {"its H to the face's Si": 2.65}, "bader_charge_of_the_bound_molecule_e": -0.01, "binding_energy_eV": {"r²SCAN+rVV10": -0.91, "rev-vdW-DF2": -0.8, "optB88-vdW": -1.08, "HSE06-D3(BJ)": -1.05, "ωB97M-V": -1.04, "spread": "0.28 eV (31%)"}, "vibrations": "calculated", "desorption": {"log10_prefactor_per_second_at_250_C": 17.6, "log10_rate_constant_per_second": {"r²SCAN+rVV10": [8.0, 9.8, 11.0], "rev-vdW-DF2": [9.3, 10.9, 12.0], "optB88-vdW": [6.0, 8.2, 9.7], "HSE06-D3(BJ)": [6.3, 8.5, 9.9], "ωB97M-V": [6.5, 8.6, 10.0], "spread": [3.3, 2.7, 2.3]}}}, "fastest_reaction_by_r²SCAN+rVV10_at_250_C": {"equation": "N–H* + Ru(EtCp)₂ → N–Ru(EtCp)* + EtCpH", "doubts": ["Some of these results are doubtful; see the notes after them."], "sort": "exchange of its EtCp with the face's N–H", "lengths_at_its_top_Å": {"N–H, parting": 1.43, "H–C, forming": 1.29, "Ru–N, forming": 2.11}, "barrier_eV": {"r²SCAN+rVV10": 2.53, "rev-vdW-DF2": 2.42, "optB88-vdW": 2.37, "HSE06-D3(BJ)": 2.73, "ωB97M-V": 3.03, "spread": "0.66 eV (26%)"}, "top_eV": {"r²SCAN+rVV10": 1.61, "rev-vdW-DF2": 1.62, "optB88-vdW": 1.29, "HSE06-D3(BJ)": 1.68, "ωB97M-V": 1.99, "spread": "0.70 eV (43%)"}, "reaction_energy_with_the_by_product_in_the_gas_eV": {"r²SCAN+rVV10": 1.74, "rev-vdW-DF2": 1.67, "optB88-vdW": 1.47, "HSE06-D3(BJ)": 1.69, "ωB97M-V": 1.82, "spread": "0.35 eV (20%)"}, "desorption_barrier_of_the_by_product_eV": {"r²SCAN+rVV10": 0.66, "rev-vdW-DF2": 0.56, "optB88-vdW": 0.74, "HSE06-D3(BJ)": 0.54, "ωB97M-V": 0.48, "spread": "0.26 eV (39%)"}, "vibrations": "calculated", "log10_prefactor_per_second_at_250_C": 12.3, "notes_on_the_results": {"doubts": ["A stretch of its way has no located saddle, and a higher one may lie there.", "A path with a saddle 0.18 eV lower was passed over, for its poorer product or its other stages."]}}, "log10_rate_of_the_fastest_reaction_per_site_per_second": {"r²SCAN+rVV10": [-20.0, -16.4, -14.0], "rev-vdW-DF2": [-20.1, -16.5, -14.1], "optB88-vdW": [-16.2, -13.4, -11.4], "HSE06-D3(BJ)": [-20.8, -17.1, -14.5], "ωB97M-V": [-24.4, -20.1, -17.0], "spread": [8.2, 6.7, 5.6]}, "notes_on_the_results": {"doubts": ["The bound molecule comes within 2.7 Å of its periodic image, so its energy includes that contact."]}}}, "inhibitor_on_the_clean_surfaces": {"TiN(100)": {"cell": "1.16 nm², 104 atoms before the gas, 3×3 k-points and 510 eV", "whole_molecule": {"held_by": "2 bonds between its C and the face's Ti", "shortest_distances_Å": {"its C to the face's Ti": 2.14}, "its_most_stretched_bond": "C–C, by 12%", "bader_charge_of_the_bound_molecule_e": -1.0, "binding_energy_eV": {"r²SCAN+rVV10": -1.17, "rev-vdW-DF2": -0.79, "optB88-vdW": -1.0, "spread": "0.38 eV (32%)"}, "vibrations": "calculated", "desorption": {"log10_prefactor_per_second_at_250_C": 19.0, "log10_rate_constant_per_second": {"r²SCAN+rVV10": [5.3, 7.9, 9.7], "rev-vdW-DF2": [9.9, 11.7, 12.8], "optB88-vdW": [7.4, 9.6, 11.1], "spread": [4.6, 3.8, 3.1]}}}, "fastest_reaction_by_r²SCAN+rVV10_at_250_C": {"equation": "BuCCH → C₆H₉* + H*, by C–H scission, on the face's metal atoms", "doubts": ["Some of these results are doubtful; see the notes after them."], "sort": "scission of its C–H bond on the face's metal atoms", "lengths_at_its_top_Å": {"C–H, parting": 1.66}, "bader_charge_of_the_gas's_atoms_at_its_end_e": -1.18, "barrier_eV": {"r²SCAN+rVV10": 1.18, "rev-vdW-DF2": 1.08, "optB88-vdW": 1.12, "spread": "0.10 eV (8%)"}, "top_eV": {"r²SCAN+rVV10": 0.0, "rev-vdW-DF2": 0.3, "optB88-vdW": 0.12, "spread": "0.30 eV"}, "reaction_energy_eV": {"r²SCAN+rVV10": -0.65, "rev-vdW-DF2": -0.25, "optB88-vdW": -0.5, "spread": "0.40 eV (62%)"}, "vibrations": "calculated", "log10_prefactor_per_second_at_250_C": 14.1, "notes_on_the_results": {"doubts": ["By r²SCAN+rVV10 at 250 °C its H could return within a second, so its rate holds only if that H is carried off.", "Its reaction energy is that of a lower form of the product, to which no way was calculated."]}}, "log10_rate_of_the_fastest_reaction_per_site_per_second": {"r²SCAN+rVV10": [0.8, 1.0, 0.9], "rev-vdW-DF2": [-2.3, -1.9, -1.5], "optB88-vdW": [-0.3, -0.2, -0.1], "spread": [3.1, 2.9, 2.4]}, "other_reactions": [{"equation": "BuCCH → C₆H₁₀*, with new covalent bonds", "r²SCAN+rVV10": {"top_eV": -0.24, "reaction_energy_eV": -1.01}, "notes_on_the_results": {"doubts": ["At 250 °C its product mostly falls back."]}}, {"equation": "BuCCH → C₆H₉* + H*, by C–H scission, with the H going to the face's N", "r²SCAN+rVV10": {"top_eV": -0.02, "reaction_energy_eV": -0.3}, "notes_on_the_results": {"doubts": ["At 250 °C its product mostly falls back."]}}]}, "Si₃N₄": {"cell": "1.16 nm², 105 atoms before the gas, 1×1 k-points and 510 eV", "whole_molecule": {"held_by": "no bond or hydrogen bond, going by distances", "shortest_distances_Å": {"its H to the face's N": 2.19}, "bader_charge_of_the_bound_molecule_e": -0.01, "binding_energy_eV": {"r²SCAN+rVV10": -0.79, "rev-vdW-DF2": -0.71, "optB88-vdW": -0.87, "HSE06-D3(BJ)": -0.87, "ωB97M-V": -0.83, "spread": "0.16 eV (20%)"}, "vibrations": "calculated", "desorption": {"log10_prefactor_per_second_at_250_C": 17.2, "log10_rate_constant_per_second": {"r²SCAN+rVV10": [8.9, 10.5, 11.6], "rev-vdW-DF2": [10.0, 11.4, 12.3], "optB88-vdW": [8.0, 9.8, 11.0], "HSE06-D3(BJ)": [8.0, 9.8, 11.0], "ωB97M-V": [8.5, 10.2, 11.3], "spread": [2.0, 1.6, 1.3]}}}, "fastest_reaction_by_r²SCAN+rVV10_at_250_C": {"equation": "BuCCH → C₆H₉* + H*, by C–H scission, opening one of the face's Si–N bonds", "sort": "scission of its C–H bond", "lengths_at_its_top_Å": {"C–H, parting": 2.02, "N–Si, parting": 1.9, "H–N, forming": 1.02, "C–Si, forming": 2.63}, "bader_charge_of_the_gas's_atoms_at_its_end_e": -0.46, "barrier_eV": {"r²SCAN+rVV10": 1.61, "rev-vdW-DF2": 1.56, "optB88-vdW": 1.61, "HSE06-D3(BJ)": 1.54, "ωB97M-V": 1.62, "spread": "0.08 eV (5%)"}, "top_eV": {"r²SCAN+rVV10": 0.82, "rev-vdW-DF2": 0.85, "optB88-vdW": 0.74, "HSE06-D3(BJ)": 0.67, "ωB97M-V": 0.79, "spread": "0.18 eV (22%)"}, "reaction_energy_eV": {"r²SCAN+rVV10": -0.55, "rev-vdW-DF2": -0.46, "optB88-vdW": -0.62, "HSE06-D3(BJ)": -0.58, "ωB97M-V": -0.5, "spread": "0.16 eV (29%)"}, "vibrations": "calculated", "log10_prefactor_per_second_at_250_C": 12.1}, "log10_rate_of_the_fastest_reaction_per_site_per_second": {"r²SCAN+rVV10": [-10.9, -8.9, -8.9], "rev-vdW-DF2": [-11.3, -9.5, -8.8], "optB88-vdW": [-9.9, -8.2, -7.8], "HSE06-D3(BJ)": [-9.1, -8.1, -8.7], "ωB97M-V": [-10.5, -9.0, -9.4], "spread": [2.2, 1.4, 1.6]}, "other_reactions": [{"equation": "N–H* + BuCCH → N–(BuCCH·H)*", "r²SCAN+rVV10": {"top_eV": 0.98, "reaction_energy_eV": -1.89}}, {"equation": "NH₂* + BuCCH → C₆H₉* + NH₃", "r²SCAN+rVV10": {"top_eV": 1.17, "reaction_energy_with_the_by_product_in_the_gas_eV": 0.01}}, {"equation": "BuCCH → C₆H₁₀*, with new covalent bonds", "r²SCAN+rVV10": {"top_eV": 1.45, "reaction_energy_eV": -1.77}}]}}, "inhibitor_layers": {"TiN(100)": {"form": "a layer of C₆H₉ from BuCCH, held by C–Ti bonds (BuCCH → C₆H₉* + ½ H₂)", "doubts": ["Some of these results are doubtful; see the notes after them."], "molecules_in_the_cell": 10, "molecules_per_nm2": 5.6, "height_Å": 8.6, "bonds_to_the_face": {"C–Ti": {"for_each_molecule": 1.0, "mean_Å": 2.06}}, "share_of_the_face_hidden_from_above": 1.0, "widest_opening_from_above_Å": 0.0, "widest_opening_with_one_missing_Å": 0.3, "energy_of_adding_the_first_eV": {"r²SCAN+rVV10": -0.82, "rev-vdW-DF2": -0.55, "optB88-vdW": -0.74, "spread": "0.27 eV (33%)"}, "loss_by_H₂": {"equation": "C₆H₉* + H₂ → BuCCH + H*", "top_eV": {"r²SCAN+rVV10": 0.3, "rev-vdW-DF2": 0.34, "optB88-vdW": 0.38, "spread": "0.08 eV (27%)"}, "note": "In r²SCAN+rVV10 its top is crossed far faster than this, and the rate is set by the escape of what leaves.", "reaction_energy_with_the_by_product_adsorbed_eV": {"r²SCAN+rVV10": 0.14, "rev-vdW-DF2": 0.19, "optB88-vdW": 0.2, "spread": "0.06 eV (43%)"}, "reaction_energy_with_the_by_product_in_the_gas_eV": {"r²SCAN+rVV10": 1.56, "rev-vdW-DF2": 1.41, "optB88-vdW": 1.79, "spread": "0.38 eV (24%)"}, "the_same_with_the_product_settled_to_a_lower_form_which_the_rates_do_not_use_eV": {"r²SCAN+rVV10": 1.07, "rev-vdW-DF2": 0.91, "optB88-vdW": 1.22, "spread": "0.31 eV (29%)"}, "vibrations": "calculated"}, "notes_on_the_results": {"doubts": ["At 200 °C, with the inhibitor at 100 Pa and what it gives off at 0.1 Pa, this layer's free energy is about 0.5 eV a cell above that of a layer of 6 molecules, by r²SCAN+rVV10 and a lone molecule's thermal terms. So it would fill only with more of the inhibitor, or less of that gas.", "The program warned of the cell with 7 molecules (density in vacuum).", "The program warned of the cell with 8 molecules (density in vacuum).", "The program warned of the cell with 9 molecules (density in vacuum).", "The program warned of the cell with 10 molecules (density in vacuum).", "The program warned of the cell with 11 molecules (density in vacuum).", "The program warned of the layer with a hole (density in vacuum)."]}}, "Si₃N₄": {"no_layer": "No layer was built, since by r²SCAN+rVV10 the whole molecule leaves within a second even at 100 °C, and no reaction that was found would leave a lasting product within an hour at 1 kPa and up to 400 °C."}}, "precursor_on_a_full_layer": {"TiN(100)": {"cell": "1.78 nm², with 310 atoms in the slab and its layer, 2×2 k-points and a cutoff of 510 eV", "whole_molecule": {"held_by": "no bond or hydrogen bond, going by distances", "shortest_distances_Å": {"its H to an inhibitor's H": 2.26}, "height_of_its_Ru_above_the_undisturbed_layer's_highest_heavy_atom_Å": 3.1, "bader_charge_of_the_bound_molecule_e": 0.01, "binding_energy_eV": {"r²SCAN+rVV10": -0.54, "rev-vdW-DF2": -0.49, "optB88-vdW": -0.72, "spread": "0.23 eV (43%)"}, "vibrations": "estimated", "desorption": {"log10_rate_constant_per_second": {"r²SCAN+rVV10": ["at once", "at once", "at once"], "rev-vdW-DF2": ["at once", "at once", "at once"], "optB88-vdW": [11.0, 12.4, "at once"]}}}, "reactions": "No attack on the inhibitor was searched, since none of the usual sorts suits it and this precursor. The clean face's reaction Ru(EtCp)₂ → Ru(EtCp)* + EtCp* wasn't searched here. The clean face's reaction Ru(EtCp)₂ → C₁₄H₁₇Ru* + H*, by C–H scission, with the H going to the face's N wasn't searched here. The products of scission of one of its C–H bonds on the face's metal atoms didn't keep their bonds as DFT relaxed them."}}, "precursor_on_a_layer_with_one_molecule_missing": {"TiN(100)": {"cell": "1.78 nm², with 295 atoms in the slab and its layer, 2×2 k-points and a cutoff of 510 eV", "whole_molecule": {"held_by": "no bond or hydrogen bond, going by distances", "shortest_distances_Å": {"its C to an inhibitor's H": 2.75}, "height_of_its_Ru_above_the_undisturbed_layer's_highest_heavy_atom_Å": 2.0, "bader_charge_of_the_bound_molecule_e": 0.02, "binding_energy_eV": {"r²SCAN+rVV10": -0.7, "rev-vdW-DF2": -0.6, "optB88-vdW": -0.89, "spread": "0.29 eV (41%)"}, "vibrations": "estimated", "desorption": {"log10_prefactor_per_second_at_250_C": 18.2, "log10_rate_constant_per_second": {"r²SCAN+rVV10": [11.2, 12.6, "at once"], "rev-vdW-DF2": [12.4, "at once", "at once"], "optB88-vdW": [9.0, 10.8, 11.9], "spread": [3.4, null, null]}}}, "reactions": "No attack on the inhibitor was searched, since none of the usual sorts suits it and this precursor. The clean face's reaction Ru(EtCp)₂ → Ru(EtCp)* + EtCp* wasn't searched here. The clean face's reaction Ru(EtCp)₂ → C₁₄H₁₇Ru* + H*, by C–H scission, with the H going to the face's N wasn't searched here. The products of scission of one of its C–H bonds on the face's metal atoms didn't keep their bonds as DFT relaxed them."}}, "comparison": {"about": "These are calculated steps on ideal slabs, and no forecast of whether or where a film grows, even where the methods agree. A rule that we built on such steps called 22 of 50 published cases of selective deposition rightly (44%), where always saying “no selectivity” gets 25. What follows comes from the same states as the rates above. The precursor's uptake is how often an empty site gains it for at least a second. Where the bound molecule stays that long, every collision is assumed to count, less any that a calculated saddle before that state turns back. Otherwise it's the collisions times the chance of its likeliest reaction that leaves its central atom there. It has a range where a product can fall back or carry that atom off, or where the whole molecule, if it ignored its neighbours, would fill most sites but leaves within a second, as the further step that uses that state up takes a second or no time. Where r²SCAN+rVV10 has a by-product leave within that second, its calculated exit is the further step, and gives no range. By our own criterion the inhibitor stays where a lone molecule takes the layer's form within 100 s at 100 Pa, and then can't return to the gas within a second. A form that loses an H to a metal, or an acidic one to a bare metallic nitride's N or a metal's adsorbed O (whose hop to the metal is assumed), stays instead unless it's over 0.2 eV uphill in free energy, with that H adsorbed or gone as H₂ at 0.1 Pa, and always where we lack the H's energy. The layer is then taken to be complete, unless heat removes one of its molecules, or takes one over the top of a scission on a metal (other than a β hydrogen's), within a second, which may only thin it, and the precursor then has no rate. Nor has it where a form that wouldn't last crosses such a top, or loses one of two fragments other than H, sooner than it returns to the gas. Otherwise, where no form stays the surface is taken to be clean, though a few molecules may still break there, and where only another form does, whose layer wasn't calculated, the precursor has no rate. A layer is full by our own cut-off on what a further molecule gains, and a missing molecule's site is as it was before the inhibitor came. Further bonds, cross-links and reactions of a molecule's leftover ligands are left out, and only a few sorts of loss were searched. A form that has given off a by-product is assumed not to return, though on a hydroxylated oxide it might, by taking a neighbouring OH's proton.", "the_inhibitor's_fate": {"TiN(100)": {"note": "These leave out its decomposition, which has no calculated rate.", "r²SCAN+rVV10": ["stays but may not fill its layer", "stays but may not fill its layer", "stays but may not fill its layer"], "rev-vdW-DF2": ["reacts too slowly to stay", "stays but may not fill its layer", "stays only if its by-product can't return"], "optB88-vdW": ["stays unless it decomposes", "stays unless it decomposes", "stays but may not fill its layer"]}, "Si₃N₄": {"r²SCAN+rVV10": ["reacts too slowly to stay", "reacts too slowly to stay", "reacts too slowly to stay"], "rev-vdW-DF2": ["reacts too slowly to stay", "reacts too slowly to stay", "reacts too slowly to stay"], "optB88-vdW": ["reacts too slowly to stay", "reacts too slowly to stay", "reacts too slowly to stay"], "HSE06-D3(BJ)": ["reacts too slowly to stay", "reacts too slowly to stay", "reacts too slowly to stay"], "ωB97M-V": ["reacts too slowly to stay", "reacts too slowly to stay", "reacts too slowly to stay"]}}, "log10_of_the_precursor's_uptake_on_TiN(100)_over_that_on_Si₃N₄": {"without the inhibitor": {"r²SCAN+rVV10": ["16.6 to 21.8", "13.5 to 17.7", "11.4 to 15.0"], "rev-vdW-DF2": ["14.8 to 18.7", "12.1 to 15.2", "10.2 to 12.9"], "optB88-vdW": ["14.2 to 17.1", "11.6 to 13.9", "9.8 to 11.8"], "spread": [4.7, 3.8, 3.2]}}, "at_250_C": {"the inhibitor": "By r²SCAN+rVV10, on TiN(100) the inhibitor stays but may not fill its layer, and on Si₃N₄ it reacts too slowly to stay. On TiN(100) the layer's form lasts only if the H that it loses is carried off. On TiN(100) the full layer's free energy is about 0.7 eV a cell above that of 6 of its 10 molecules, with its by-product at 0.1 Pa, so it may not fill. On TiN(100) no rate is given for the layer's loss by heat.", "without the inhibitor": "By r²SCAN+rVV10, on TiN(100) the precursor is taken up by reacting (Ru(EtCp)₂ → C₁₄H₁₇Ru* + H*, by C–H scission, on the face's metal atoms), at about 10^-3 s⁻¹, or at about 10^1 s⁻¹ if the product of another path (Ru(EtCp)₂ → C₁₄H₁₇Ru* + H*, by C–H scission, with the H going to the face's N), which can fall back, is used up at once. On TiN(100) that holds only if the H that it loses doesn't return. On Si₃N₄ the precursor is taken up by reacting (N–H* + Ru(EtCp)₂ → N–Ru(EtCp)* + EtCpH), at under 10^-10 s⁻¹. On Si₃N₄ part of that reaction's way has no calculated top, so the rate may be too high. On Si₃N₄ that reaction may have an easier way than the one that is given, so the rate may be too low. Its calculated uptake is at least tenfold faster on TiN(100) by all 3 methods."}}, "run_times": {"about": "Measured hours of all the calculations that this pair draws on, most of which other records share. A card is a GPU.", "programs": ["dft", "dft", "PET-MAD-S 1.6.0", "simple-dftd3 1.7"], "r²SCAN+rVV10": {"core_hours": 1942.91, "card_hours": 0.33}, "rev-vdW-DF2": {"core_hours": 156.83}, "optB88-vdW": {"core_hours": 232.26}, "HSE06-D3(BJ)": {"core_hours": 14.1, "card_hours": 0.04}, "ωB97M-V": {"core_hours": 49.27, "card_hours": 0.06}, "searches, and other runs": {"core_hours": 760.08, "card_hours": 0.29}}}